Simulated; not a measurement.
{"formula": "BaAl2Te2Se2", "space_group": "Cccm", "property": "large polarons", "method": {"name": "r²SCAN+rVV10, by Fröhlich's model and Feynman's solution of it, from the band masses, the Born charges and the vibrations at Γ, with the response to a field in r²SCAN", "program": "dft", "known_error": "In our tests on six simple semiconductors and halides, the electrons' coupling lay within 20% of the value that follows from measurements in five (listed by Devreese, arXiv:cond-mat/0004497) and was half of it in CuCl (whose measured phonon we took from memory), and holes, edges of d or f bands and compounds of Pb, Bi or Po weren't tested."}, "notes": ["Spin–orbit coupling is left out. Where an edge is made of the levels of Te or Se, other than s levels, it can change that carrier's mass severalfold, and the other values change with the mass.", "Masses are in electron masses, at the polar phonons' energy from each band edge, and α is the Fröhlich coupling. The model leaves out short-range forces, which can trap a carrier whatever its α.", "Here k is in the reciprocal vectors of the cell that is given.", "The remaining notes are on the crystal's structure and ground state.", "The gap in r²SCAN+rVV10 is typically 20 to 30% too narrow, by our tests."], "structure": {"cell": {"a": 6.497, "b": 11.754, "c": 11.789}, "sites": [["Ba", "4a", 0, 0, 0.25], ["Al", "8l", 0.0164, 0.2536, 0], ["Te", "8l", 0.2481, 0.9182, 0], ["Se", "8k", 0.25, 0.25, 0.1581]], "relaxed_in": "r²SCAN+rVV10", "starting_structure": "a calculated one, made by putting other elements into a structure from the Materials Project or the Crystallography Open Database and relaxing it with the learned potential PET-OMat"}, "values": {"electron_frohlich_coupling": 1.3, "electron_polaron_binding_meV": 28, "electron_polaron_mass_m_e": 0.54, "hole_frohlich_coupling": 1.84, "hole_polaron_binding_meV": 40, "hole_polaron_mass_m_e": 1.1, "mean_longitudinal_polar_phonon_meV": 21}, "ground_state": {"method": "r²SCAN+rVV10", "program": "dft", "energy_above_hull_meV_per_atom": 25, "magnetic_order": "none"}, "notes_on_the_results": {"notes": ["ε∞ is 5.45 and ε₀ is 9.13, and 1/ε∞ − 1/ε₀, as a mean over directions, is 0.0735. The longitudinal polar modes that screen most lie between 9 and 47 meV. One mean stands for them only roughly.", "Electrons, at the zone-boundary point k = (0, 1, 0): the conductivity mass is 0.43, and α uses ⟨√m⟩² = 0.43. Summed over the polar modes, α is 1.30, and with a mean phonon of 21 meV the length √(ħ/2mω) is 20.4 Å. The polaron is bound by 28.1 meV, and its mass is 0.54.", "Holes, at a point near k = (0, 0, 0.39): the conductivity mass is 0.68, and α uses ⟨√m⟩² = 0.88, over 2 bands. Summed over the polar modes, α is 1.84, and with a mean phonon of 21 meV the length √(ħ/2mω) is 14.2 Å. The polaron is bound by 40.3 meV, and its mass is 1.1. With the band's anisotropy, the coupling is taken to add to the polaron's mass as α = 2.45 would in a round band. The bands' mixing, which is left out, would make the polaron heavier. By direction and band, the masses run from about 0.33 to 5.0 or more, so one mass stands for them only roughly."]}, "run_times": {"this_property": ["r²SCAN+rVV10 finite-difference Γ-point phonons with their ground state (14 atoms, 48 k-points): 79 s on 16 vCPUs (AMD EPYC).", "r²SCAN DFPT permittivity and Born charges with their ground state (14 atoms, 48 k-points, further k-points of its own for the field's response): 22 s on 16 vCPUs (AMD EPYC).", "r²SCAN+rVV10 single point with band energies, 2 runs (14 atoms, 24 k-points): 11 s (bands at 56 k-points) and 28 s (bands at 106 k-points) on 16 vCPUs (AMD EPYC).", "r²SCAN+rVV10 single point with band energies (14 atoms, 24 k-points, bands at 1 k-point): 9 s on 4 vCPUs (AMD EPYC).", "Together these used 38 vCPU-minutes."]}}